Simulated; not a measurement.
{"formula": "BaSO4", "space_group": "Pnma", "property": "band gap", "method": {"name": "HSE06, without phonons or spin–orbit coupling, but for the values that name the coupling", "program": "dft"}, "notes": ["HSE06's band edges were sought on its k-mesh, at points where the ground state's bands lie at or near their edges, and where its own levels pointed to a narrower gap. So a place that symmetry doesn't fix is usually taken from those bands, and is only rough.", "Coordinates of k are in the reciprocal axes of the conventional cell."], "caution": "The crystal's structure or ground state is in some doubt; see the notes after the results.", "values": {"band_gap_eV": 8.12, "gap_type": "indirect", "valence_top_at": "near k = (0, 0, 0.33)", "conduction_bottom_at": "Γ", "least_direct_gap_eV": 8.17, "least_direct_gap_at": "Γ", "band_gap_with_spin_orbit_eV": 8.13}, "structure": {"cell": {"a": 8.905, "b": 5.454, "c": 7.177}, "sites": [["Ba", "4c", 0.1845, 0.25, 0.1577], ["S", "4c", 0.0635, 0.25, 0.6906], ["O", "4c", 0.1851, 0.25, 0.5502], ["O", "4c", 0.4135, 0.25, 0.8942], ["O", "8d", 0.0807, 0.0291, 0.8115]], "relaxed_in": "r²SCAN", "starting_structure": "a calculated one from the Materials Project"}, "ground_state": {"method": "r²SCAN", "program": "dft", "energy_above_hull_meV_per_atom": 0, "band_gap_eV": 7.01, "magnetic_order": "none"}, "notes_on_the_results": {"notes": ["At their nearest, the two edges' k-points lie 0.29 Å⁻¹ apart.", "The gap with spin–orbit coupling is HSE06's, plus the 0.01 eV that the coupling adds to the gap in r²SCAN on this structure.", "The remaining notes are on the crystal's structure and ground state.", "The crystal's relaxation began in space group P2_12_12_1 with 24 atoms in the primitive cell, and ended within 0.03 Å of the higher symmetry of space group Pnma.", "Learned potentials relaxed some other structures of this formula and put them higher, and DFT didn't calculate them, so one may still be lower."], "on_the_method": {"known_error": "In our tests on 19 crystals other than halides to which it gave over 6 eV, HSE06 missed the measured gap, mostly an edge of absorption, by 0.65 eV on average, and was usually too narrow."}}, "run_times": {"this_property": ["HSE06 single point with band energies (24 atoms, 16 k-points, bands at 2 k-points): 46 s on 16 vCPUs (AMD EPYC).", "r²SCAN+SOC single point with band energies (24 atoms, 36 k-points, with a search for the band edges over many further k-points): 45 s on 16 vCPUs (AMD EPYC).", "Together these used 24 vCPU-minutes.", "Of these, the runs added for a study of the band edges with spin–orbit coupling (methods run: r²SCAN+SOC) used 12 vCPU-minutes.", "A calculation may also rest on runs that weren't added for it."]}}